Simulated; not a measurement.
{"material": "amorphous SiO₂/largely crystalline HfO₂ with an oxide layer of 50% Lu and 50% Sr", "family": "dipole layers between amorphous silica and largely crystalline hafnia", "design": {"dopant": "Sr", "codopant": "Lu", "share": 50}, "added_cations_1e14_per_cm2": {"Lu": 3.63, "Sr": 3.63}, "method": "Learned potentials made this structure. NEP89 quenched the two films, and PET-MAD relaxed them, and then, with every mass set to 25 u, melted the middle of the stack at 5000 K, held it at 3200 K for 4.5 ps, cooled it to 1400 K in 9 ps and then to 100 K, and relaxed it. r²SCAN at 500 eV (PAW, Γ point, dipole correction) then relaxed it for up to 12 steps, towards 0.12 eV/Å. Atoms tagged 0 stayed where the potentials put them, and those tagged 2 moved as one body. The undoped stacks' and crystalline oxides' values were calculated beforehand in the DFT code, with the same PAW files. A threshold shift is the vacuum step of a blank, which is the same stack with a layer of HfO₂, less this stack's.", "check_against_measurements": "This method missed its check: for six elements, differences between mean shifts were 0.32 V off, where 0.25 was allowed and predicting no change gives 0.44. That supports a large change's direction, and not its size. The other quantities are unchecked. No measured shift was compared for Lu. Measured with Sr alone, in other stacks: the most negative of five caps of unknown dose (Kirsch et al., Applied Physics Letters, 2008), whose shifts were 0.25 to 0.6 V in size (Sivasubramani et al., VLSI Symposium 2007).", "limits": "There is no silicon channel, gate metal or fixed charge, and the layer was put at the interface by hand. The potentials have no explicit long-range electrostatics. PET-MAD's energies favour large dipoles more than r²SCAN's do, so it probably exaggerates differences between layers. The slab's free faces can set its gap. The melt's height is fixed by an assumed volume for each oxide, which the added thickness mostly repeats.", "note": "This is one small glass. Its step scatters from glass to glass by 0.6 to 1.2 V, depending on the layer, so only the mean of many is a prediction. A state's shares are as the DFT code divides it among the atoms, and another division would give other shares.", "zero_of_the_shifts": "The blank only adds HfO₂ to HfO₂, which should shift nothing, yet its vacuum step lies 0.26 ± 0.05 V from that of the stack with no layer, for an unknown cause. So the zero of these shifts is unsure by about that much, and those from the blank were mostly more negative than the measured ones.", "threshold_shift_of_all_cells_V": {"mean": -0.801, "standard_error": 0.08, "cells": 128, "mean_from_the_stack_with_no_layer": -0.537}, "r2SCAN": {"vacuum_step_hafnia_less_silica_eV": -1.21, "slab_gap_eV": 3.861, "highest_filled_state_shares": {"O": 0.93, "Si": 0.0, "Hf": 0.02, "Sr": 0.0, "Lu": 0.04}, "lowest_empty_state_shares": {"O": 0.39, "Si": 0.0, "Hf": 0.6, "Sr": 0.01, "Lu": 0.0}, "threshold_shift_V": -0.383, "largest_force_left_eV_per_angstrom": 0.059, "dopants": {"Lu": {"effective_coordination_number": 5.45, "oxygen_bond_angstrom": 2.236, "share_of_its_oxygens_on_Si": 0.7, "share_of_its_oxygens_on_Hf": 0.4}, "Sr": {"effective_coordination_number": 5.21, "oxygen_bond_angstrom": 2.5, "share_of_its_oxygens_on_Si": 0.61, "share_of_its_oxygens_on_Hf": 0.52}}, "Si_O_Si_bridges": 40, "oxygens_on_one_Si": 16, "O_O_bonds": 0}, "structure_from_the_learned_potentials": {"cell_angstrom": [10.5, 10.5, 29.0], "elements": "O O O Si O Si O Si O O O Si Si O Si O Si O O Si O O O Si Si O O O Si Si O Si O Si O Si O Si O Si O O Si O Si O O O O Si O O O O O O O O O O Si O Si O Si O O O O O Si O O O O O Hf O Hf Hf Hf Hf O O O O Hf O O Hf O O Hf O O Hf O O Hf O O O Hf O O O O Hf O Hf Hf O O O Hf O Hf O Hf O Hf O O Hf O O O O O O O O O O Hf Hf O Hf O Hf O O Hf O Sr O O Sr O O O Lu Sr O Sr Lu O Lu O O O Lu", "tags": "000101100101110000010110110111000110101010011011010010101100001101010001111121112211212122222212221121112121221222111212111222212112112122122112111111111111111111", "positions_angstrom": [[5.747, 2.725, 7.583], [1.735, 3.892, 5.614], [0.318, 4.396, 7.761], [6.175, 3.151, 9.102], [6.294, 5.914, 7.443], [4.753, 4.35, 11.42], [1.343, 3.908, 10.004], [0.259, 4.372, 6.133], [9.318, 0.576, 5.352], [3.418, 8.488, 14.129], [5.131, 6.697, 5.347], [2.202, 9.356, 14.841], [0.53, 5.071, 9.214], [1.361, 2.461, 12.296], [8.843, 1.992, 6.013], [10.344, 5.91, 5.73], [7.461, 5.685, 8.545], [9.013, 8.357, 5.992], [1.593, 8.544, 7.716], [7.031, 8.117, 10.45], [6.5, 4.325, 5.392], [5.65, 8.841, 9.777], [9.7, 9.87, 12.26], [5.953, 2.95, 5.994], [1.554, 8.04, 9.247], [6.765, 8.03, 12.028], [3.918, 0.04, 8.579], [0.449, 8.761, 10.153], [9.619, 5.452, 11.801], [4.288, 8.963, 8.898], [9.634, 3.344, 5.523], [9.035, 6.769, 6.194], [1.346, 0.962, 8.385], [1.594, 3.887, 11.606], [5.399, 3.055, 12.18], [6.416, 5.857, 5.814], [8.322, 9.001, 10.073], [2.049, 9.017, 6.234], [6.398, 1.88, 10.095], [10.226, 0.905, 8.416], [7.135, 6.613, 9.825], [4.352, 7.884, 7.686], [3.193, 3.701, 6.342], [1.418, 6.436, 9.175], [5.54, 3.675, 15.396], [0.735, 9.336, 5.376], [3.053, 8.421, 9.877], [9.014, 6.851, 15.406], [9.304, 1.963, 7.582], [5.948, 1.556, 11.689], [8.743, 6.346, 7.767], [9.842, 10.011, 7.689], [0.637, 5.014, 12.276], [4.4, 3.028, 5.429], [0.818, 8.456, 14.776], [3.531, 5.275, 6.823], [5.039, 4.102, 9.819], [3.179, 4.166, 11.831], [7.236, 1.981, 5.678], [2.794, 10.474, 6.341], [9.833, 9.723, 6.089], [7.792, 6.409, 5.239], [9.678, 9.674, 10.676], [7.128, 1.06, 12.613], [3.943, 6.858, 6.449], [9.798, 0.692, 9.978], [7.516, 4.09, 8.862], [8.472, 4.425, 12.266], [2.828, 7.73, 5.636], [3.059, 2.506, 7.464], [2.815, 0.906, 7.694], [4.57, 0.675, 11.896], [2.202, 7.795, 20.002], [8.796, 9.75, 15.658], [2.276, 0.373, 14.246], [2.496, 6.334, 15.714], [0.472, 5.641, 23.331], [9.291, 8.276, 20.066], [9.556, 3.319, 16.374], [0.287, 1.852, 19.496], [2.223, 8.305, 22.226], [7.47, 5.642, 23.331], [3.166, 3.314, 17.531], [7.705, 0.456, 17.733], [7.472, 6.894, 21.747], [5.595, 9.984, 15.799], [9.221, 8.305, 22.229], [5.941, 3.131, 20.021], [7.469, 4.17, 21.943], [5.718, 3.054, 22.233], [0.47, 9.42, 21.943], [9.219, 4.494, 23.758], [7.472, 0.389, 23.337], [7.469, 1.643, 21.755], [8.797, 1.97, 15.156], [0.471, 0.388, 23.337], [5.726, 9.742, 23.758], [2.221, 4.491, 23.76], [3.255, 5.273, 17.214], [5.739, 8.249, 20.102], [7.474, 9.422, 21.939], [7.657, 8.024, 17.79], [7.665, 4.17, 19.376], [4.204, 3.078, 14.651], [5.716, 1.686, 23.709], [3.726, 5.214, 19.268], [2.219, 6.934, 23.698], [0.354, 6.906, 19.447], [5.721, 6.936, 23.7], [3.97, 5.641, 23.329], [7.26, 0.698, 15.836], [3.967, 4.168, 21.94], [9.219, 9.74, 23.761], [9.222, 1.684, 23.709], [4.575, 8.272, 15.812], [0.007, 7.896, 17.684], [4.046, 7.107, 19.587], [2.218, 1.681, 23.711], [0.548, 6.578, 16.108], [5.718, 4.496, 23.755], [3.897, 2.955, 19.343], [6.482, 5.75, 18.97], [6.774, 4.506, 14.695], [2.219, 3.051, 22.235], [0.47, 6.893, 21.745], [3.971, 6.894, 21.745], [2.223, 9.739, 23.756], [0.251, 2.579, 17.686], [9.223, 6.934, 23.703], [9.15, 2.883, 20.078], [1.252, 5.779, 18.01], [0.471, 1.641, 21.753], [6.053, 7.205, 14.948], [4.355, 1.187, 18.762], [9.219, 3.053, 22.234], [9.164, 9.441, 17.63], [3.968, 1.642, 21.753], [5.724, 8.305, 22.226], [10.299, 0.095, 18.834], [3.973, 0.388, 23.336], [3.975, 9.421, 21.942], [0.112, 4.702, 15.578], [7.548, 7.278, 19.621], [0.471, 4.168, 21.943], [4.44, 8.585, 12.081], [5.142, 4.834, 16.505], [4.307, 7.254, 17.601], [9.293, 1.989, 12.687], [9.056, 5.735, 19.612], [2.81, 9.388, 16.35], [8.072, 4.162, 17.426], [7.052, 5.978, 13.115], [6.338, 0.492, 19.729], [2.067, 2.734, 20.122], [3.706, 1.183, 16.485], [7.162, 6.118, 16.425], [9.18, 6.856, 12.474], [3.278, 1.918, 13.124], [6.097, 2.315, 16.12], [9.736, 5.43, 10.137], [5.27, 5.731, 11.993], [9.361, 8.495, 13.932]]}, "structure_after_r2SCAN": {"cell_angstrom": [10.5, 10.5, 29.0], "elements": "O O O Si O Si O Si O O O Si Si O Si O Si O O Si O O O Si Si O O O Si Si O Si O Si O Si O Si O Si O O Si O Si O O O O Si O O O O O O O O O O Si O Si O Si O O O O O Si O O O O O Hf O Hf Hf Hf Hf O O O O Hf O O Hf O O Hf O O Hf O O Hf O O O Hf O O O O Hf O Hf Hf O O O Hf O Hf O Hf O Hf O O Hf O O O O O O O O O O Hf Hf O Hf O Hf O O Hf O Sr O O Sr O O O Lu Sr O Sr Lu O Lu O O O Lu", "tags": "000101100101110000010110110111000110101010011011010010101100001101010001111121112211212122222212221121112121221222111212111222212112112122122112111111111111111111", "positions_angstrom": [[5.747, 2.725, 7.583], [1.735, 3.892, 5.614], [0.318, 4.396, 7.761], [6.178, 3.146, 9.093], [6.294, 5.914, 7.443], [4.729, 4.301, 11.389], [1.344, 3.896, 9.98], [0.259, 4.372, 6.133], [9.318, 0.576, 5.352], [3.337, 8.358, 13.998], [5.131, 6.697, 5.347], [2.13, 9.25, 14.692], [0.546, 5.071, 9.201], [1.259, 2.473, 12.267], [8.843, 1.992, 6.013], [10.344, 5.91, 5.73], [7.461, 5.685, 8.545], [9.013, 8.357, 5.992], [1.593, 8.544, 7.716], [7.041, 8.114, 10.433], [6.5, 4.325, 5.392], [5.672, 8.846, 9.748], [9.673, 9.858, 12.222], [5.953, 2.95, 5.994], [1.57, 8.035, 9.244], [6.768, 8.034, 12.007], [3.918, 0.04, 8.579], [0.463, 8.757, 10.145], [9.61, 5.434, 11.732], [4.298, 8.966, 8.889], [9.634, 3.344, 5.523], [9.035, 6.769, 6.194], [1.346, 0.962, 8.385], [1.562, 3.888, 11.584], [5.388, 3.003, 12.129], [6.416, 5.857, 5.814], [8.329, 8.988, 10.029], [2.049, 9.017, 6.234], [6.413, 1.853, 10.053], [10.226, 0.905, 8.416], [7.127, 6.606, 9.824], [4.352, 7.884, 7.686], [3.193, 3.701, 6.342], [1.444, 6.431, 9.172], [5.477, 3.575, 15.263], [0.735, 9.336, 5.376], [3.066, 8.422, 9.867], [8.904, 6.719, 15.214], [9.304, 1.963, 7.582], [5.908, 1.508, 11.62], [8.743, 6.346, 7.767], [9.842, 10.011, 7.689], [0.648, 5.072, 12.206], [4.4, 3.028, 5.429], [0.737, 8.37, 14.617], [3.531, 5.275, 6.823], [5.01, 4.063, 9.788], [3.16, 4.081, 11.809], [7.236, 1.981, 5.678], [2.794, 10.474, 6.341], [9.833, 9.723, 6.089], [7.792, 6.409, 5.239], [9.679, 9.655, 10.644], [7.042, 0.95, 12.567], [3.943, 6.858, 6.449], [9.794, 0.685, 9.972], [7.516, 4.09, 8.862], [8.49, 4.382, 12.194], [2.828, 7.73, 5.636], [3.059, 2.506, 7.464], [2.815, 0.906, 7.694], [4.507, 0.656, 11.748], [2.134, 7.719, 19.798], [8.725, 9.671, 15.553], [2.232, 0.258, 14.075], [2.409, 6.22, 15.528], [0.414, 5.557, 23.126], [9.212, 8.22, 19.834], [9.512, 3.227, 16.186], [0.244, 1.778, 19.298], [2.166, 8.221, 22.022], [7.413, 5.557, 23.126], [3.098, 3.227, 17.352], [7.621, 0.361, 17.606], [7.415, 6.81, 21.543], [5.524, 9.901, 15.623], [9.164, 8.22, 22.024], [5.883, 3.052, 19.822], [7.412, 4.086, 21.738], [5.661, 2.97, 22.028], [0.413, 9.336, 21.739], [9.162, 4.409, 23.554], [7.415, 0.305, 23.132], [7.412, 1.559, 21.551], [8.725, 1.868, 15.013], [0.414, 0.304, 23.133], [5.668, 9.658, 23.554], [2.164, 4.407, 23.556], [3.184, 5.18, 17.028], [5.671, 8.164, 19.903], [7.416, 9.338, 21.735], [7.575, 7.921, 17.6], [7.625, 4.082, 19.186], [4.127, 2.981, 14.54], [5.659, 1.602, 23.505], [3.662, 5.136, 19.083], [2.162, 6.85, 23.494], [0.291, 6.83, 19.234], [5.664, 6.852, 23.496], [3.912, 5.557, 23.124], [7.195, 0.609, 15.704], [3.91, 4.084, 21.736], [9.162, 9.656, 23.557], [9.165, 1.6, 23.505], [4.511, 8.187, 15.658], [-0.078, 7.798, 17.473], [3.973, 7.025, 19.399], [2.161, 1.597, 23.507], [0.471, 6.461, 15.91], [5.661, 4.412, 23.55], [3.84, 2.885, 19.157], [6.434, 5.655, 18.752], [6.702, 4.389, 14.544], [2.162, 2.967, 22.031], [0.413, 6.809, 21.541], [3.914, 6.81, 21.541], [2.166, 9.655, 23.552], [0.214, 2.457, 17.473], [9.166, 6.85, 23.498], [9.102, 2.799, 19.876], [1.161, 5.676, 17.817], [0.413, 1.557, 21.549], [5.98, 7.113, 14.814], [4.257, 1.095, 18.602], [9.162, 2.969, 22.03], [9.096, 9.354, 17.521], [3.911, 1.558, 21.549], [5.666, 8.221, 22.022], [10.268, 0.01, 18.677], [3.916, 0.304, 23.132], [3.918, 9.337, 21.738], [0.065, 4.584, 15.36], [7.477, 7.184, 19.429], [0.414, 4.084, 21.739], [4.462, 8.637, 12.04], [5.084, 4.749, 16.356], [4.232, 7.169, 17.417], [9.217, 1.938, 12.584], [8.994, 5.657, 19.442], [2.725, 9.292, 16.203], [8.05, 4.081, 17.251], [7.033, 5.932, 13.058], [6.229, 0.391, 19.568], [2.009, 2.676, 19.926], [3.622, 1.087, 16.333], [7.082, 6.029, 16.324], [9.14, 6.842, 12.346], [3.2, 1.864, 12.996], [6.026, 2.22, 16.004], [9.726, 5.42, 10.074], [5.248, 5.688, 11.937], [9.257, 8.442, 13.833]]}, "run_times": ["melt and quench of 2 cells with the learned potential PET-MAD, 64 runs (162 atoms): 1,963 to 6,374 s each on 4 vCPUs (AMD EPYC, Intel Xeon).", "r²SCAN relaxation, 128 runs (162 atoms): 132 to 959 s each on 16 vCPUs (AMD EPYC, Intel Xeon).", "HSE06 single point, 4 runs (162 atoms): 443 to 1,154 s each on 16 vCPUs (AMD EPYC, Intel Xeon)."]}